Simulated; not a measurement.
{"title": "Selective deposition: the packing of a layer of aniline on amorphous Al₂O₃ with 7.2 F per nm²", "series": [{"series": "Selective deposition: a layer of aniline on each surface", "what_changes": "the surface"}, {"series": "Selective deposition: a layer of each inhibitor on amorphous Al₂O₃ with 7.2 F per nm²", "what_changes": "the inhibitor"}], "layer": "a layer of whole aniline molecules", "equation": "aniline → aniline*", "notation": "A star marks what is bound to the surface.", "method": {"slab": "The slab was cut from a glass that the learned potential PET-MAD-S 1.6 quenched from the melt, and that r²SCAN+rVV10 relaxed to zero stress. Its lower part is held, and carries three split water molecules. That potential placed the water, and annealed the slab, and r²SCAN+rVV10 then chose among several forms. The top's F atoms took the places of the hydroxyls from four split water molecules. For this record DFT relaxed all but the 52 held atoms of the slab's 103 (Al₃₆H₆O₅₃F₈), in a periodic cell of 10.36 by 10.70 Å at 90° (1.11 nm²) that is 30 Å high.", "dft": "Plane-wave PAW DFT, with a cutoff of 570 eV (around which the plane waves fade out), the Γ point alone, Gaussian smearing of 0.01 eV and a dipole correction. Each gas is one molecule in a box, at the same cutoff. Structures were converged on r²SCAN+rVV10's own forces, nearly always to 0.04 eV/Å, and to 0.1 unless a doubt says otherwise, by our optimiser, in which a learned potential only chooses the next point. Each energy is then a single point with a search for lower electronic states, magnetic ones included. The values in HSE06-D3(BJ), optB88-vdW, rev-vdW-DF2 and ωB97M-V are such single points on r²SCAN+rVV10's structures, and not those methods' own minima or saddles.", "form": "Its form is the adsorbed molecule's, with no further reaction. Our rule on r²SCAN+rVV10's rates picked it as the likeliest to last, of the forms that were calculated.", "search": "Molecules were added one at a time, from 213 starts in all, which the potential PET-MAD (PET-MAD-S 1.6, learned from r²SCAN without spin), with D3(BJ) added, relaxed and ranked. The molecules could change their sites, and evenly spaced starts were tried too. The best were also annealed from 450 K with a second learned potential. At each listed coverage DFT took a few steps from the best few of each search, and relaxed the lowest. A lower packing may exist."}, "known_errors": ["This method's transition states missed our check against measurements: r²SCAN+rVV10 put 18 of 19, mostly of small molecules on silicon and metals, lower against the gas than experiments do, and was off by 0.38 eV on average (76% of their mean size, or 3.7 decades in a rate at 250 °C), and rev-vdW-DF2 by 0.30 eV (59%). A second check judged r²SCAN+rVV10's mean errors by pass marks that we fixed beforehand. Its measurements are mostly of small molecules, and its desorptions mostly of weakly bound ones, near 200 K. The 55 free-energy barriers to desorption from metals were 22% off, mostly too high, which passes, but is no better than guessing one value for all (rev-vdW-DF2 was 30% off, mostly too low, and misses). Without Au and Ag r²SCAN+rVV10's error is 32%, which would miss. The 31 on bare oxides and graphite were 18% off, which passes (rev-vdW-DF2 was 29% off, and misses). The 20 prefactors of desorption were 1.5 decades off, mostly too high, which only just passes, but is no better than guessing one value for all. The 16 free-energy barriers to a first reaction on metals were 26% off, mostly too low, which misses (rev-vdW-DF2 was 26% off, mostly too low, and misses). The 14 free-energy barriers to a layer's decomposition on metals were 51% off, mostly too high, which misses, and is no better than guessing one value for all (rev-vdW-DF2 was 50% off, and misses). The worst was four times too high, in a perfect layer that left its fragments no free site, and 3 more layers gave no value. The 10 chances that a precursor reacts at a collision were 4.2 decades off, too high in 8, which misses, and is no better than guessing one value for all (rev-vdW-DF2 was 4.0 decades off, too high in 8, and misses). About half of those references are our estimates from the dose that saturates a face, whereas the calculation is for its best site. The 12 chances that H₂ or CH₄ reacts at a collision with a metal were 1.6 decades off, too high in 12, which passes (rev-vdW-DF2 was 1.0 decades off, too high in 10, and passes). The 43 full layers' densities were 27% off, which misses. On metals the outcome was right for 42 of 43 molecules that react on heating, and 18 of 27 that leave whole, which misses. Another 5 of its slowest cases hadn't ended. No rate was checked for a precursor of Mo, Ru or Hf, on a native oxide, or for any precursor on a layer.", "Of 30 random early layers that were searched again, twice as hard and from another seed, 28 (nine on conductors) were compared in r²SCAN+rVV10, as the other two had since been given another form. The full layer's count changed in 10 (36%), by one molecule in seven and by two in three, so its density is rough. At the same coverage the mean energy of adding moved by 0.05 eV on average (4% of its mean size), either way. The first molecule's moved by over 0.1 eV in five, and by 0.69 eV (32%) at most.", "This is one patch of 1.1 nm² of one glass, whose sites differ from each other and from other patches'.", "Every molecule takes one form, that of the first on the clean face, and counts only if it lies about as close to the face as that. Later reactions, such as further bonds to the face or cross-links, are left out, as are the barriers to adding each molecule. The cell holds a whole number of molecules, so the density comes in steps of 0.90 per nm². A real layer has disorder and gaps that so small a cell can't show.", "Energies are electronic ones, extrapolated to no smearing, with no zero-point, thermal or entropy terms and no spin–orbit coupling. They hold for this slab and coverage, and the slab's size wasn't varied for this case.", "These are calculated steps on ideal slabs, and no forecast of whether or where a film grows, even where the methods agree. A rule that we built on such steps called 22 of 50 published cases of selective deposition rightly (44%), where always saying “no selectivity” gets 25.", "The fluorinated Al₂O₃ slab isn't in its lowest form. The values here count from the slab as it was prepared, unless they say otherwise."], "doubts": ["Some of these results are doubtful; see the notes after them."], "coverages": {"about": "An energy of adding is the equation's, for each molecule that was added since the row before, and is negative where that is favourable. Heights are those of each molecule's top atom above the clean face's four highest heavy atoms. The hidden share and the widest opening (a circle's diameter) are of the molecules' van der Waals spheres, seen from straight above. The spacing is the mean distance to the nearest molecule's foot. Charges are Bader's, for each molecule's largest fragment. All but the energies are r²SCAN+rVV10's.", "in_order": [{"molecules": 0, "per_nm2": 0.0, "dipole_e_Å": -1.35, "levels_from_the_vacuum_eV": {"highest_filled": -8.39, "lowest_empty": -3.87}}, {"molecules": 1, "per_nm2": 0.9, "is": "the full layer", "energy_of_adding_eV": {"r²SCAN+rVV10": -2.0, "rev-vdW-DF2": -1.87, "optB88-vdW": -2.1, "HSE06-D3(BJ)": -2.12, "ωB97M-V": -2.11}, "bonds_to_the_face": {"N–Al": {"for_each_molecule": 1.0, "mean_Å": 2.03}}, "heights_Å": [1.7], "spacing_Å": 10.4, "hidden_share": 0.36, "widest_opening_Å": 7.4, "charge_e": 0.07, "dipole_e_Å": -0.91, "levels_from_the_vacuum_eV": {"highest_filled": -6.9, "lowest_empty": -3.14}}, {"molecules": 2, "per_nm2": 1.8, "is": "one more than the full layer", "bonds_to_the_face": {"N–Al": {"for_each_molecule": 1.0, "mean_Å": 2.08}}, "heights_Å": [3.6, 3.7], "spacing_Å": 5.0, "hidden_share": 0.57, "widest_opening_Å": 4.2, "charge_e": 0.04, "dipole_e_Å": -0.58, "levels_from_the_vacuum_eV": {"highest_filled": -6.31, "lowest_empty": -2.6}}]}, "full_layer": {"criterion": "By our own criterion the layer is full once further molecules would each gain over 0.5 eV less than the first, on average. That is the least limit that we use.", "molecules": 1, "per_nm2": 0.9, "count_by_each_method_among_the_listed_coverages": {"r²SCAN+rVV10": 1, "rev-vdW-DF2": 1, "optB88-vdW": 1, "HSE06-D3(BJ)": 1, "ωB97M-V": 1}}, "values": [{"quantity": "the energy of adding the first molecule", "eV": {"r²SCAN+rVV10": -2.0, "rev-vdW-DF2": -1.87, "optB88-vdW": -2.1, "HSE06-D3(BJ)": -2.12, "ωB97M-V": -2.11}, "agreement": "The slab's 5 methods with dispersion agree on the sign, and span 0.25 eV, or 12% of r²SCAN+rVV10's value."}], "desorption": {"about": "Rates are by transition-state theory, from each named method's energies on r²SCAN+rVV10's structures, with a value for each temperature. The spread is the range of the methods' logarithms. rev-vdW-DF2 and optB88-vdW are close kin, so their agreement shows little. Gases are ideal, with their translation, rigid rotation, symmetry number and spin. Calculated vibrations are r²SCAN+rVV10's harmonic ones, of the whole molecule and of the surface's light atoms that it engages. A small imaginary one counts as real, and any under 50 cm⁻¹ is raised to that. Every site is taken to cover 0.2 nm², to match the calculated one, to ignore its neighbours and to trap each molecule that strikes it while it's empty. Desorption follows from that by detailed balance. “At once” marks a constant over kT/h, about 10¹³ s⁻¹, where this theory fails and no spread is given. Tunnelling, other conformers and a weakly bound molecule's free gliding are left out, so the spread isn't the whole error. These are single steps on an ideal face, and not rates of growth. The rates below, of a molecule alone and from the full layer, both take the vibrations of a lone molecule on the clean face.", "celsius": [150, 250, 350, 450], "log10_per_second_alone": {"r²SCAN+rVV10": [-4.0, 0.3, 3.1, 5.2], "rev-vdW-DF2": [-2.5, 1.5, 4.2, 6.1], "optB88-vdW": [-5.1, -0.6, 2.4, 4.5], "HSE06-D3(BJ)": [-5.3, -0.8, 2.2, 4.4], "ωB97M-V": [-5.3, -0.8, 2.2, 4.4], "spread": [2.8, 2.3, 2.0, 1.7]}}, "structure": {"about": "The full layer as r²SCAN+rVV10 relaxed it, in Å, without the hydrogens on carbon. The vacuum lies along +z.", "cell_in_the_plane": [[10.36, 0.0], [-0.07, 10.7]], "molecules": ["N 7.17 5.51 17.36; C 5.78 5.82 17.67; C 4.85 4.79 17.71; C 3.51 5.09 17.94; C 3.12 6.41 18.15; C 4.07 7.43 18.11; C 5.40 7.14 17.86; H 7.79 6.12 17.90; H 7.39 4.55 17.63"], "atoms_of_the_face_that_they_are_bonded_to": "Al 7.66 5.62 15.39"}, "notes_on_the_results": {"doubts": ["The layer that we call full hides 36% of the face, not counting the face's own groups, and has an opening 7.4 Å wide. One more molecule can be added, and only our criterion on its energy stops the layer there."]}, "run_times": ["search for a layer's packing with the learned potential PET-MAD and D3(BJ), 5 runs (117 to 173 atoms): 491 to 1,176 s each on 32 vCPUs (AMD EPYC).", "r²SCAN+rVV10 relaxation, with the learned potential PET-MAD choosing the steps, 2 runs (103 atoms): 18 to 90 s each on 16 vCPUs (AMD EPYC).", "r²SCAN+rVV10 single point, with a search for lower electronic states, 6 runs (103 to 159 atoms): 41 to 364 s each on 16 vCPUs (AMD EPYC, Intel Xeon).", "anneals by molecular dynamics, and relaxations with a learned potential, and not DFT, 4 runs (117 to 159 atoms): 122 to 195 s each on one shared H100.", "r²SCAN+rVV10 start of a relaxation, with the learned potential PET-MAD choosing the steps, 20 runs (117 to 159 atoms): 28 to 257 s each on 16 vCPUs (AMD EPYC, Intel Xeon).", "r²SCAN+rVV10 relaxation of a molecule in the DFT code, with the learned potential PET-MAD choosing the steps (14 atoms): 29 s on 8 vCPUs (AMD EPYC).", "r²SCAN+rVV10 single point of a molecule in the DFT code, with a search for lower electronic states (14 atoms): 42 s on 8 vCPUs (AMD EPYC).", "rev-vdW-DF2 single point, with a search for lower electronic states, 4 runs (103 to 131 atoms): 45 to 127 s each on 16 vCPUs (AMD EPYC, Intel Xeon).", "optB88-vdW single point, with a search for lower electronic states, 4 runs (103 to 131 atoms): 36 to 117 s each on 16 vCPUs (AMD EPYC, Intel Xeon).", "HSE06-D3(BJ) single point, with a search for lower electronic states, 4 runs (103 to 131 atoms): 130 to 374 s each on 16 vCPUs (AMD EPYC, Intel Xeon).", "ωB97M-V single point, with a search for lower electronic states, 4 runs (103 to 131 atoms): 476 to 1,113 s each on 16 vCPUs (AMD EPYC, Intel Xeon).", "rev-vdW-DF2 single point of a molecule in the DFT code, with a search for lower electronic states (14 atoms): 124 s on 8 vCPUs (Intel Xeon).", "optB88-vdW single point of a molecule in the DFT code, with a search for lower electronic states (14 atoms): 134 s on 8 vCPUs (Intel Xeon).", "HSE06-D3(BJ) single point of a molecule in the DFT code, with a search for lower electronic states (14 atoms): 30 s on 8 vCPUs (AMD EPYC).", "ωB97M-V single point of a molecule in the DFT code, with a search for lower electronic states (14 atoms): 204 s on 8 vCPUs (Intel Xeon)."]}